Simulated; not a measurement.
{"formula": "Tb6IrBr10", "space_group": "P-1", "property": "refractive index and optical absorption", "method": {"name": "r²SCAN+rVV10 by independent particles, moved to HSE06's gap, without excitons, local fields, phonons or spin–orbit coupling", "program": "our DFT code", "known_error": "We have no test on magnets or with 4f electrons held in the core, and in our tests on 54 other crystals with direct gaps over 1.2 eV, it missed the refractive index measured below the gap by 3% on average."}, "notes": ["The shift exceeds the gap that it corrects, so the strength of the absorption near the edge is uncertain. Where that absorption is strong, the index is uncertain too, even at long wavelengths. In a magnet one shift for all transitions is crude, and those within an ion's own shell, which colour many such crystals, are missing. If p, d or f levels of Ir form a band edge, spin–orbit coupling mixes them, which can brighten a weak or forbidden transition, though not one that parity forbids. The 4f electrons of Tb are held in the core, so every transition from or to them is missing, and the real crystal can absorb light below these onsets.", "The onsets share the error of HSE06's gap. We have no test on such magnets, and in our tests on 44 magnetic insulators of 3d metals HSE06 missed the measured gap by 0.7 eV on average.", "Coordinates of k are in the reciprocal axes of the conventional cell.", "The remaining notes are on the crystal's structure and ground state.", "Tb is calculated as trivalent, with its 4f electrons held in the core, so their moment and levels are left out. Its PAW file is pslibrary's, regenerated with an added f projector that was set by agreement with VASP.", "The ground state's values with spin–orbit coupling are our DFT code's without it, plus the changes that VASP finds in r²SCAN, since our DFT code can't add it with our PAW files that hold 4f electrons in the core.", "r²SCAN+rVV10 can choose the wrong magnetic order, or give one to a crystal that really has none."], "caution": "The crystal's structure or ground state is in some doubt; see the notes after the results.", "values": {"refractive_index_at_long_wavelengths": 2.72, "electronic_permittivity": 7.43, "refractive_index_at_589_nm": 2.43, "refractive_index_at_589_nm_by_polarisation": {"at 6° from a": 2.16, "nearly perpendicular to the ac plane": 2.51, "at 12° from c": 2.61}, "birefringence_at_long_wavelengths": 0.408, "birefringence_at_589_nm": 0.451, "abbe_number": null, "onset_of_direct_absorption_at_1_per_μm_eV": 0.54, "onset_above_band_gap_eV": 0.09, "onset_of_direct_absorption_at_10_per_μm_eV": 1.75, "direct_absorption_at_589_nm_per_μm": 16, "efficiency_of_an_ideal_solar_cell_0.5_μm_thick_by_direct_absorption_percent": 8.5}, "structure": {"cell": {"a": 7.26, "b": 9.02, "c": 9.124, "alpha": 108.94, "beta": 97.29, "gamma": 106.22}, "sites": [["Tb", "2i", 0.0259, 0.7, 0.9069], ["Tb", "2i", 0.1251, 0.0439, 0.7456], ["Tb", "2i", 0.3753, 0.144, 0.1849], ["Ir", "1a", 0, 0, 0], ["Br", "2i", 0.0902, 0.3714, 0.8217], ["Br", "2i", 0.1968, 0.7292, 0.6386], ["Br", "2i", 0.2676, 0.088, 0.4637], ["Br", "2i", 0.3681, 0.4695, 0.2784], ["Br", "2i", 0.4483, 0.8172, 0.0871]], "relaxed_in": "r²SCAN+rVV10", "starting_structure": "a calculated one from the Materials Project"}, "ground_state": {"method": "r²SCAN+rVV10", "program": "our DFT code", "energy_above_hull_meV_per_atom": 0, "magnetic_order_without_4f_moments": "ferromagnetic", "kind_of_order_is_decided_in_this_method": false}, "notes_on_the_results": {"notes": ["Every transition is moved up by 0.38 eV, which makes the least direct gap 0.54 eV, as in HSE06. The band gap in HSE06 is 0.45 eV, and without phonons nothing is absorbed between the two.", "The transition across r²SCAN+rVV10's least direct gap, at a point near k = (0.31, −0.15, 0), is weak: its Kane energy 2|p|²/m is 0.04 eV, as a mean over polarisations. No transition at that point up to 3.0 eV higher has a mean Kane energy of 1 eV.", "The polarisations' onsets lie close together: their spread, from where one reaches 1 per μm to where all do, is 0.03 eV.", "Up to 8 eV, the mean ε₂, smoothed, has peaks of 4.4 at 0.7 eV, 3.6 at 1.9 eV, 3.7 at 4.1 eV and 5.8 at 6.1 eV.", "Light of 589 nm lies above the direct gap, so the index there is the real part of a complex one, which we haven't tested and which can change fast with the wavelength. The mean index doesn't rise from 656 nm to 486, where it is 2.63 and 2.21, so it has no Abbe number.", "The mean indices, the absorption, its onsets and the efficiency are from n and k averaged over the three principal polarisations, whose permittivities are the eigenvalues of the complex tensor. The electronic permittivity is the mean of those eigenvalues in the static limit, and so needn't be the mean index squared. At 589 nm the three polarisations have indices of 2.18, 2.51 and 2.60, and coefficients 4πk/λ of 23, 9.7 and 15 per μm. The principal polarisations aren't all linear here, so their indices differ from those of linear ones, which give the birefringence. Where the polarisations differ much, a real film or powder can be far from their mean, depending on its grains' size and orientation.", "Sunlight (AM1.5G) offers 66.8 mA/cm² above the band gap of 0.45 eV, of which a film 500 nm thick on a mirror, with no reflection at its front, absorbs 48.5 by direct transitions. With only the radiative loss of a perfect absorber with that gap, a film's efficiency would be 8.5%. That is as uncertain as the absorption near the edge.", "The remaining notes are on the crystal's structure and ground state.", "The magnetic order is undecided, since no order with opposed spins was tried.", "The ground state's band edges weren't searched for again with spin–orbit coupling, so its gap with that may be too wide.", "In r²SCAN+rVV10, a gap as narrow as this crystal's is often half the real one, or less."]}, "run_times": {"this_property": ["Our DFT code, HSE06 single point with band energies, 2 runs (17 atoms, 18 k-points, spin-polarised): 12 min (bands at 10 k-points) and 14 min (bands at 14 k-points) on 32 vCPUs (AMD EPYC).", "Our DFT code, PBEsol+U single point (17 atoms, 8 k-points, spin-polarised): 24 s on 4 vCPUs (AMD EPYC).", "Our DFT code, HSE06 single point (17 atoms, 18 k-points, spin-polarised): 5.5 min on 32 vCPUs (AMD EPYC).", "Our DFT code, r²SCAN+rVV10 single point with independent-particle optics, 2 runs (17 atoms, 80 k-points, spin-polarised): 1.8 min (1 k-point for the optics, 58 empty bands) and 25 min (127 empty bands) on 16 vCPUs (AMD EPYC).", "Together these used 24 vCPU-hours."]}}